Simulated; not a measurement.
{"series": "A metal's adatom takes a ligand from the terrace and desorbs (the metal and its face: Pt on Pt(111); the atoms of that element that it already has: 1; its other ligands, which are O atoms: 0; the atoms of that element on the cell's terrace: 4)", "what_changes": "the element that it takes", "about": "These values are gathered from the members' own records, and the series may have further members that aren't given here. A pair of members is compared in the methods that have both. The methods disagree on it if two put it in opposite orders, each by more than any stated margin, and it's otherwise too close to tell if one is within that margin. Signs are counted likewise. A percentage is null where the mean size is within the margin. Agreement between methods doesn't show that they're right.", "quantities": [{"quantity": "the barrier to the ligand's uptake, from the lowest earlier minimum, in eV", "methods_and_checks": ["Plane-wave PAW DFT on slabs in the DFT code, with no zero-point terms. A learned potential proposed the structures, r²SCAN+rVV10 converged them, and any other method is a single point on those. This sort of step hasn't been checked against measurements. In a related check of 14 measured bonds of H, O, Cl and I atoms to metals, r²SCAN+rVV10 overbound by a mean 12% (28% in the four with a halogen), where RPBE erred by 5%. RPBE has no dispersion term, so can put a state that dispersion binds, as it does a large adsorbed molecule, far too high. The methods' agreement is therefore also counted without it. Each member's path starts from just one arrangement. So a difference of several tenths of an eV, or as much as a barrier itself, may only reflect the side from which the ligand comes, or a missed path."], "members": [{"member": "O", "note": "Its own record lists a doubt. It counts from a form of the surface 0.29 eV below the prepared one. The barrier's saddle is that of the approach across the terrace, with the new bond's atoms still 4.4 Å apart. The new bond forms over another saddle than the barrier's, which r²SCAN+rVV10 puts at +0.76 eV from the surface before the step.", "r²SCAN+rVV10": 0.85, "rev-vdW-DF2": 0.86, "RPBE": 0.99}, {"member": "F", "note": "Its own record lists a doubt. The barrier counts from before a move of 2.8 Å to the path's start, whose own saddle wasn't located. Its path ends 0.70 eV above the lowest adsorbed product found. ", "r²SCAN+rVV10": 0.37, "rev-vdW-DF2": 0.38, "RPBE": 0.44}, {"member": "Cl", "note": "Its own record lists a doubt. It counts from a form of the surface 0.14 eV below the prepared one. The barrier's saddle is that of the approach across the terrace, with the new bond's atoms still 4.0 Å apart. Its path ends 0.37 eV above the lowest adsorbed product found.", "r²SCAN+rVV10": 0.11, "rev-vdW-DF2": 0.1, "RPBE": 0.1}, {"member": "Br", "note": "Its own record lists a doubt. Its saddle is very loose, or another motion's. The barrier's saddle is that of the approach across the terrace, with the new bond's atoms still 4.3 Å apart. Its path ends 0.22 eV above the lowest adsorbed product found. The new bond forms over another saddle than the barrier's, which r²SCAN+rVV10 puts at +0.06 eV from the surface before the step.", "r²SCAN+rVV10": 0.07, "rev-vdW-DF2": 0.05, "RPBE": 0.13}], "agreement": {"margin": 0.03, "all methods but RPBE": {"on_each_member's_sign": {"agree": 4, "disagree": 0}, "on_each_pair's_order": {"agree": 6, "disagree": 0}}, "all methods": {"on_each_member's_sign": {"agree": 4, "disagree": 0}, "on_each_pair's_order": {"agree": 5, "disagree": 0, "too_close_to_tell": 1}}, "rev-vdW-DF2 against r²SCAN+rVV10": {"on_each_member's_sign": {"agree": 4, "disagree": 0}, "on_each_pair's_order": {"agree": 6, "disagree": 0}, "mean_difference": -0.0025, "mean_absolute_difference_as_percent_of_the_mean_size": 3.6, "mean_absolute_difference_in_changes_between_members_as_percent_of_their_mean_size": 4.2}, "RPBE against r²SCAN+rVV10": {"on_each_member's_sign": {"agree": 4, "disagree": 0}, "on_each_pair's_order": {"agree": 5, "disagree": 0, "too_close_to_tell": 1}, "mean_difference": 0.065, "mean_absolute_difference_as_percent_of_the_mean_size": 20.0, "mean_absolute_difference_in_changes_between_members_as_percent_of_their_mean_size": 17.7}}}, {"quantity": "the reaction energy of the ligand's uptake, to the lowest adsorbed product found, in eV", "methods_and_checks": ["Plane-wave PAW DFT on slabs in the DFT code, with no zero-point terms. A learned potential proposed the structures, r²SCAN+rVV10 converged them, and any other method is a single point on those. This sort of step hasn't been checked against measurements. In a related check of 14 measured bonds of H, O, Cl and I atoms to metals, r²SCAN+rVV10 overbound by a mean 12% (28% in the four with a halogen), where RPBE erred by 5%. RPBE has no dispersion term, so can put a state that dispersion binds, as it does a large adsorbed molecule, far too high. The methods' agreement is therefore also counted without it."], "members": [{"member": "O", "note": "Its own record lists a doubt. It counts from a form of the surface 0.29 eV below the prepared one.", "r²SCAN+rVV10": -0.5, "rev-vdW-DF2": -0.52, "RPBE": -0.4}, {"member": "F", "note": "Its own record lists a doubt.", "r²SCAN+rVV10": -0.34, "rev-vdW-DF2": -0.14, "RPBE": 0.12}, {"member": "Cl", "note": "Its own record lists a doubt. It counts from a form of the surface 0.14 eV below the prepared one.", "r²SCAN+rVV10": -0.39, "rev-vdW-DF2": -0.34, "RPBE": -0.12}, {"member": "Br", "note": "Its own record lists a doubt.", "r²SCAN+rVV10": -0.55, "rev-vdW-DF2": -0.52, "RPBE": -0.44}], "agreement": {"margin": 0.03, "all methods but RPBE": {"on_each_member's_sign": {"agree": 4, "disagree": 0}, "on_each_pair's_order": {"agree": 5, "disagree": 0, "too_close_to_tell": 1}}, "all methods": {"on_each_member's_sign": {"agree": 3, "disagree": 1}, "on_each_pair's_order": {"agree": 5, "disagree": 0, "too_close_to_tell": 1}}, "rev-vdW-DF2 against r²SCAN+rVV10": {"on_each_member's_sign": {"agree": 4, "disagree": 0}, "on_each_pair's_order": {"agree": 5, "disagree": 0, "too_close_to_tell": 1}, "mean_difference": 0.065, "mean_absolute_difference_as_percent_of_the_mean_size": 16.9, "mean_absolute_difference_in_changes_between_members_as_percent_of_their_mean_size": 91.9}, "RPBE against r²SCAN+rVV10": {"on_each_member's_sign": {"agree": 3, "disagree": 1}, "on_each_pair's_order": {"agree": 6, "disagree": 0}, "mean_difference": 0.235, "mean_absolute_difference_as_percent_of_the_mean_size": 52.8, "mean_absolute_difference_in_changes_between_members_as_percent_of_their_mean_size": 167.6}}}, {"quantity": "the desorption energy of the lowest adsorbed product found, in eV", "methods_and_checks": ["Plane-wave PAW DFT on slabs in the DFT code, with no zero-point terms. A learned potential proposed the structures, r²SCAN+rVV10 converged them, and any other method is a single point on those. This sort of step hasn't been checked against measurements. In a related check of 14 measured bonds of H, O, Cl and I atoms to metals, r²SCAN+rVV10 overbound by a mean 12% (28% in the four with a halogen), where RPBE erred by 5%. RPBE has no dispersion term, so can put a state that dispersion binds, as it does a large adsorbed molecule, far too high. The methods' agreement is therefore also counted without it."], "members": [{"member": "O", "note": "Its own record lists a doubt.", "r²SCAN+rVV10": 3.16, "rev-vdW-DF2": 2.55, "RPBE": 1.31}, {"member": "F", "note": "Its own record lists a doubt.", "r²SCAN+rVV10": 3.09, "rev-vdW-DF2": 2.66, "RPBE": 1.36}, {"member": "Cl", "note": "Its own record lists a doubt.", "r²SCAN+rVV10": 3.57, "rev-vdW-DF2": 3.25, "RPBE": 1.78}, {"member": "Br", "note": "Its own record lists a doubt.", "r²SCAN+rVV10": 3.84, "rev-vdW-DF2": 3.43, "RPBE": 1.71}], "agreement": {"margin": 0.03, "all methods but RPBE": {"on_each_member's_sign": {"agree": 4, "disagree": 0}, "on_each_pair's_order": {"agree": 5, "disagree": 1}}, "all methods": {"on_each_member's_sign": {"agree": 4, "disagree": 0}, "on_each_pair's_order": {"agree": 4, "disagree": 2}}, "rev-vdW-DF2 against r²SCAN+rVV10": {"on_each_member's_sign": {"agree": 4, "disagree": 0}, "on_each_pair's_order": {"agree": 5, "disagree": 1}, "mean_difference": -0.442, "mean_absolute_difference_as_percent_of_the_mean_size": 13.0, "mean_absolute_difference_in_changes_between_members_as_percent_of_their_mean_size": 33.5}, "RPBE against r²SCAN+rVV10": {"on_each_member's_sign": {"agree": 4, "disagree": 0}, "on_each_pair's_order": {"agree": 4, "disagree": 2}, "mean_difference": -1.88, "mean_absolute_difference_as_percent_of_the_mean_size": 54.9, "mean_absolute_difference_in_changes_between_members_as_percent_of_their_mean_size": 47.4}}}, {"quantity": "the reaction energy, to the product in the gas, in eV", "methods_and_checks": ["Plane-wave PAW DFT on slabs in the DFT code, with no zero-point terms. A learned potential proposed the structures, r²SCAN+rVV10 converged them, and any other method is a single point on those. This sort of step hasn't been checked against measurements. In a related check of 14 measured bonds of H, O, Cl and I atoms to metals, r²SCAN+rVV10 overbound by a mean 12% (28% in the four with a halogen), where RPBE erred by 5%. RPBE has no dispersion term, so can put a state that dispersion binds, as it does a large adsorbed molecule, far too high. The methods' agreement is therefore also counted without it."], "members": [{"member": "O", "note": "Its own record lists a doubt. It counts from a form of the surface 0.29 eV below the prepared one.", "r²SCAN+rVV10": 2.66, "rev-vdW-DF2": 2.03, "RPBE": 0.91}, {"member": "F", "note": "Its own record lists a doubt.", "r²SCAN+rVV10": 2.75, "rev-vdW-DF2": 2.52, "RPBE": 1.49}, {"member": "Cl", "note": "Its own record lists a doubt. It counts from a form of the surface 0.14 eV below the prepared one.", "r²SCAN+rVV10": 3.19, "rev-vdW-DF2": 2.92, "RPBE": 1.66}, {"member": "Br", "note": "Its own record lists a doubt.", "r²SCAN+rVV10": 3.29, "rev-vdW-DF2": 2.92, "RPBE": 1.27}], "agreement": {"margin": 0.03, "all methods but RPBE": {"on_each_member's_sign": {"agree": 4, "disagree": 0}, "on_each_pair's_order": {"agree": 5, "disagree": 0, "too_close_to_tell": 1}}, "all methods": {"on_each_member's_sign": {"agree": 4, "disagree": 0}, "on_each_pair's_order": {"agree": 4, "disagree": 2}}, "rev-vdW-DF2 against r²SCAN+rVV10": {"on_each_member's_sign": {"agree": 4, "disagree": 0}, "on_each_pair's_order": {"agree": 5, "disagree": 0, "too_close_to_tell": 1}, "mean_difference": -0.375, "mean_absolute_difference_as_percent_of_the_mean_size": 12.6, "mean_absolute_difference_in_changes_between_members_as_percent_of_their_mean_size": 55.8}, "RPBE against r²SCAN+rVV10": {"on_each_member's_sign": {"agree": 4, "disagree": 0}, "on_each_pair's_order": {"agree": 4, "disagree": 2}, "mean_difference": -1.64, "mean_absolute_difference_as_percent_of_the_mean_size": 55.2, "mean_absolute_difference_in_changes_between_members_as_percent_of_their_mean_size": 107.3}}}]}